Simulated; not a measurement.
{"formula": "K2IrF6", "space_group": "P-3m1", "property": "lattice thermal conductivity", "of": {"temperature_K": 600}, "method": {"name": "the phonons' Boltzmann equation with three-phonon, four-phonon and isotope scattering but none by spins, and wave-like tunnelling between branches, on forces from r²SCAN", "program": "The DFT code, phono3py 4.13 and FourPhonon 1.3, with our own scripts for the force constants", "known_error": "Our test against measurement left out runs that failed such a check."}, "notes": ["Wavevectors q are in the reciprocal axes of the conventional cell.", "The values leave out spin–orbit coupling.", "The remaining notes are on the crystal's structure and ground state.", "With spin–orbit coupling a gap in r²SCAN is usually too narrow, so it needn't be nearer the real one than the gap without.", "The magnetic orders were compared without spin–orbit coupling, which is strong on Ir, and can change which is lowest.", "r²SCAN can choose the wrong magnetic order, or give one to a crystal that really has none."], "caution": "Some of these results are doubtful; see the notes after them.", "values": {"conductivity_W_per_m_K": null}, "structure": {"cell": {"a": 5.766, "c": 4.583}, "sites": [["K", "2d", "1/3", "2/3", 0.2863], ["Ir", "1a", 0, 0, 0], ["F", "6i", 0.1637, 0.8363, 0.7693]], "relaxed_in": "r²SCAN", "starting_structure": "a measured one from the Crystallography Open Database"}, "ground_state": {"method": "r²SCAN", "program": "dft", "energy_above_hull_meV_per_atom": 0, "magnetic_order": "antiferromagnetic"}, "notes_on_the_results": {"notes": ["The conductivity isn't settled, since the fitted force constants miss the cubic forces by 30.9%, where the limit is 25%. That is a failure of the fit, which in a magnet or a metal can come of the electrons changing their state as the atoms move.", "Its phonons' widths are on average 19.9% of their frequencies, counting none as over 100%, where we trust this perturbation theory only up to 8%. Without four-phonon scattering, whose calculated rates are unsure once they are so high, the mean width would be 10.3%. The solution itself came to 0.67 W/(m K), as a mean over directions. That and the figures below may be far off, and count as no values. In our tests, crystals that were too anharmonic mostly came out at 0.4 to 0.9 times their measured conductivities, but CuI at 4 times. The force constants were fitted to the forces in 52 randomly displaced supercells, with Born charges found by perturbation theory with PBEsol+U, on the crystal as relaxed in that, with a U of 2.5 eV on Ir.", "By direction, the solution came to 0.71 W/(m K) in the plane of a and b, and 0.59 along c.", "The forces are those of the antiferromagnetic state that was calculated, at 0 K. Its spins then have less symmetry than the crystal, so the fit averages the force constants over their domains, and misses the harmonic forces by 5.7%. Heat that the spins carry is left out, and so is their scattering of phonons. That scattering would lower the lattice's part, above all where the spins are disordered. In our test at 300 K, MnF₂, MnO and MnTe, and NiO and Fe₂O₃ with a U, came out at 0.7 to 1.4 times their measured conductivities, but Cr₂O₃ at 3.4 times.", "The heat capacity is 2.72 MJ/(m³ K). In displacements as large as classical thermal motion's, the cubic forces are 29% of the harmonic ones. The strongest bonds set that figure, which says little of a loosely held atom. Over all the modes, most of which carry little heat, the phonons' widths are on average 19.9% of their frequencies, and would be 10.3% without four-phonon scattering. Four-phonon collisions make 29% of the scattering of those that carry the heat.", "Half of the heat is carried by phonons below 47 cm⁻¹, and nine tenths below 417, in a spectrum that reaches 607 and whose widest gap runs from 284 to 381. Half is carried by free paths of over 2.0 nm, in modes that hold 1.8% of the heat capacity. Half is carried by phonons that are faster than 1.7 km/s, and half by those that live longer than 1.2 ps. These medians follow whichever modes still carry the heat, so more scattering can raise them.", "By frequency, in steps of 100 cm⁻¹ from zero, the shares of the heat are 78, 6, 5, 0, 5 and 6%. By branch, counted from the lowest at each wavevector, the first 6 carry 16, 26, 32, 2, 1 and 1%, and the other 21 together 22%.", "These are the 8 modes with the largest shares of the heat on this mesh of 1,053 wavevectors, each with its number of equivalent wavevectors, its frequency, speed and lifetime, and their joint share: branch 3 at q = (1/9, 0, 0), ×6, 26 cm⁻¹, 3.5 km/s, 4.7 ps, 6.3%; branch 3 at q = (0, 1/9, 1/13), ×6, 32 cm⁻¹, 3.2 km/s, 2.9 ps, 2.8%; branch 3 at q = (1/9, 0, 1/13), ×6, 31 cm⁻¹, 3.2 km/s, 2.7 ps, 2.4%; branch 3 at q = (1/9, 1/9, 1/13), ×12, 47 cm⁻¹, 3.0 km/s, 1.8 ps, 2.3%; branch 3 at q = (1/9, 1/9, 0), ×6, 45 cm⁻¹, 3.2 km/s, 2.3 ps, 1.8%; branch 1 at q = (1/9, 0, 0), ×6, 13 cm⁻¹, 1.8 km/s, 5.0 ps, 1.7%; branch 3 at q = (2/9, 0, 0), ×6, 51 cm⁻¹, 3.1 km/s, 2.2 ps, 1.5%; branch 2 at q = (1/9, 0, 0), ×6, 13 cm⁻¹, 1.7 km/s, 4.7 ps, 1.5%. The modes nearest Γ also stand for the longer waves that the mesh misses, so their shares, and those of the lowest frequencies, depend on the mesh. The four-phonon rates are sampled at random, so the lifetime and share of a mode that is scattered mostly that way can be far off.", "It would be 28% higher without four-phonon scattering, the same with one isotope of each element, and the same by relaxation times, which treat every collision as resisting the flow. Tunnelling between modes gives 52% of it, or 0.35 W/(m K), which is left out of the shares of the heat above. Our own correction for the longest sound waves, which phono3py's mesh samples poorly, gives 4% of the conductivity. In grains of 100 nm, whose walls scatter every phonon, it is 0.65 W/(m K), or 97% as much. That includes 0.35 W/(m K) of tunnelling, which was calculated again with the walls' scattering added to the modes' widths. Of the heat in those grains, tunnelling aside, half is carried below 47 cm⁻¹ and nine tenths below 419, and the lowest three branches carry 74%. With tunnelling, the conductivity within such a grain is 0.69 W/(m K) along a, 0.69 along b and 0.58 along c. Tunnelling isn't calculated again for the mean values without four-phonon scattering and with one isotope of each element, but is held at 0.35 W/(m K).", "By the fitted force constants, the lowest optical mode at Γ is 62 cm⁻¹, moving the atoms mostly perpendicular to c, with 100% of its kinetic energy on F; and the lowest mode of the waves that double the cell, at M, is 38 cm⁻¹, moving the atoms mostly along c, with 62% of its kinetic energy on Ir and 35% on F. Under 40 cm⁻¹ the fit can be off by tens of cm⁻¹, and can hide a weak instability. A mode can be low because its atoms are heavy, so these shares needn't show which atom is held most loosely.", "At 600 K its phonons are strongly damped. Heat then also shifts their frequencies, which is left out, and can change the value by a third or more.", "A separate calculation of its harmonic spectrum, by frozen waves, found no imaginary mode at its own wavevectors.", "The remaining notes are on the crystal's structure and ground state.", "Learned potentials relaxed some other structures of this formula and put them higher, and DFT didn't calculate them, so one may still be lower.", "Without a U, the gap in r²SCAN of a compound with moments on an open d shell can be several times too narrow.", "Spin–orbit coupling takes the ground state's largest spin moment from 0.52 to 0.26 μB."]}, "run_times": {"this_property": ["Drawing of randomly displaced supercells: 1 s on 4 vCPUs (AMD EPYC).", "r²SCAN single point, 56 runs (spin-polarised): from 22 s (54 atoms, 6 k-points) to 3.2 min (90 atoms, 18 k-points) on 16 vCPUs, summing to 73 min.", "PBEsol+U single point, 4 runs (18 atoms, spin-polarised): from 9 s (24 k-points, light settings) to 16 s (45 k-points) on 4 vCPUs (AMD EPYC), summing to 50 s.", "PBEsol+U single point (18 atoms, 160 k-points, spin-polarised): 12 s on 16 vCPUs (AMD EPYC).", "PBEsol+U search for the lowest filling of the orbitals, 2 runs (18 atoms, 16 k-points, spin-polarised, light settings): 7 to 57 s each on 4 vCPUs (AMD EPYC).", "PBEsol+U relaxation (18 atoms, 45 k-points, spin-polarised, 6 steps): 14 s on 16 vCPUs (Intel Xeon).", "PBEsol+U single point with band energies, 2 runs (18 atoms, 160 k-points, spin-polarised): 14 s (bands at 27 k-points) and 22 s (bands at 83 k-points) on 16 vCPUs (AMD EPYC).", "PBEsol+U DFPT permittivity and Born charges with their ground state (18 atoms, 96 k-points, further k-points of its own for the field's response, spin-polarised): 60 s on 16 vCPUs (AMD EPYC).", "phono3py and FourPhonon, phonon Boltzmann transport with three-phonon scattering and randomly sampled four-phonon processes, after a fit of force constants to given forces (9 atoms, 1,053 three-phonon q-points): 3.9 min on 16 vCPUs (AMD EPYC).", "Together these used 21 vCPU-hours."]}}